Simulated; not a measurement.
{"formula": "ErPt2", "space_group": "Fd-3m", "property": "relaxed structure and ground state", "method": {"name": "revPBE+D3", "program": "our DFT code", "in_general": "The crystal is relaxed with density functional theory in our DFT code, a plane-wave PAW code, using revPBE+D3, with spin. That is revPBE, a GGA functional, with the D3(BJ) correction for dispersion forces. DFT starts from a learned potential's guess (PET-MAD or PET-OMat) where that lies near the starting structure, and from the starting structure too where the guess goes far. A few collinear magnetic orders are tried wherever a moment survives, and the relaxation keeps the starting symmetry unless such an order lowers it. All this is at 0 K, for perfectly ordered crystals, without zero-point energy, spin–orbit coupling or a Hubbard U.", "caveats": ["Holding 4f in the core can leave false steps in formation energy against La and Lu, which keep it in the valence. We haven't measured them in revPBE+D3. A frozen 4f shell overstates the lanthanides' contraction. In our r²SCAN tests against measured cells, insulators' volumes were typically 2% too large with Pr or Nd and 1 to 2% too small with Dy to Tm, against 0.5% too large with Y, La or Lu.", "Our PAW files hold the 4f electrons of Er in the core, as those of a trivalent ion, so its 4f moments and levels are left out unless a method treats that shell by name."]}, "notes": ["Er is calculated as trivalent, with its 4f electrons held in the core, so their moment and levels are left out. Its PAW file is pslibrary's, regenerated by Quantum ESPRESSO 7.5's atomic code with an added f projector that was set by agreement with VASP.", "Holding 4f in the core can leave false steps in formation energy against La and Lu, which keep it in the valence. We haven't measured them in revPBE+D3. A frozen 4f shell overstates the lanthanides' contraction. In our r²SCAN tests against measured cells, insulators' volumes were typically 2% too large with Pr or Nd and 1 to 2% too small with Dy to Tm, against 0.5% too large with Y, La or Lu."], "values": {"volume_Å3_per_atom": 17.9, "density_g_per_cm3": 17.23, "formation_energy_eV_per_atom": -1.051, "band_gap_eV": 0.0, "magnetic_order_without_4f_moments": "none"}, "structure": {"origin_choice": 2, "cell": {"a": 7.546}, "sites": [["Er", "8a", 0.125, 0.125, 0.125], ["Pt", "16d", 0.5, 0.5, 0.5]], "relaxed_in": "revPBE+D3", "starting_structure": "a measured one from the Crystallography Open Database", "before_relaxation": {"space_group": "Fd-3m", "origin_choice": 2, "cell": {"a": 7.575}, "sites": [["Er", "8a", 0.125, 0.125, 0.125], ["Pt", "16d", 0.5, 0.5, 0.5]]}}, "measured": ["Measured at an unlisted temperature: a = 7.575 Å (Transactions of the Metallurgical Society of AIME 236, 1509, 1966; COD 1524291). The relaxed volume is 1.1% smaller."], "notes_on_the_results": {"notes": ["Relaxed ErPt₂: space group Fd-3m, 6 atoms in the primitive cell, 17.90 Å³ per atom, 17.23 g/cm³", "Neighbours: Er has 12 Pt at 3.13 Å and 4 Er at 3.27 Å. Pt has 6 Pt at 2.67 Å and 6 Er at 3.13 Å [icosahedron].", "Formation energy: −1.051 eV per atom, from hcp Er (space group P6_3/mmc) and fcc Pt (space group Fm-3m).", "Magnetism: no moments. No lower state came from starting with parallel or opposed spins. Er's 4f moment is left out, since its 4f electrons are held in the core.", "Band gap (revPBE+D3): none, so it is a metal. The density of states at the Fermi level, averaged over about 0.1 eV, is 0.56 per eV per atom."]}, "run_times": {"this_calculation": ["Our DFT code, revPBE+D3 single point, 12 runs: from 3 s (6 atoms, 7×7×7 k-mesh, light settings) to 29 s (12 atoms, 216 k-points, spin-polarised, light settings) on 4 vCPUs (Intel Xeon), summing to 1.9 min.", "Our DFT code, revPBE+D3 relaxation (6 atoms, 7×7×7 k-mesh, 7 steps): 17 s on 4 vCPUs (Intel Xeon).", "Our DFT code, revPBE+D3 single point with band energies (6 atoms, 432 k-points, bands at 72 k-points): 6 s on 4 vCPUs (Intel Xeon).", "s-dftd3, D3 dispersion energies at several volumes (6 atoms): 1 s on 4 vCPUs (AMD EPYC).", "Together these used 9.1 vCPU-minutes."]}}